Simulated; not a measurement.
{"formula": "K4CoMo4O15", "space_group": "P-1", "property": "altermagnetism and spin splitting", "method": {"name": "r²SCAN+U (U = 2.3 eV on Co and 2.7 eV on Mo)", "program": "dft", "known_error": "Its classing of a given order agreed with a second analysis for all 137 antiferromagnets in our tests, so it is as sure as the calculated order and structure."}, "notes": ["The remaining notes are on the crystal's structure and ground state.", "The crystal's structure is within 0.1 Å of space group P-3.", "In our tests on oxides, the gap in r²SCAN with a U missed measured ones by 0.5 eV on average, and was about as often too wide as too narrow.", "r²SCAN+U can choose the wrong magnetic order, or give one to a crystal that really has none.", "With a U, an order of the d orbitals can distort a crystal far more than it really does."], "values": {"is_altermagnet": false, "largest_spin_moment_within_a_sphere_μB": 2.62}, "structure": {"cell": {"a": 8.163, "b": 10.295, "c": 10.299, "alpha": 119.96, "beta": 90.04, "gamma": 90}, "sites": [["K", "1a", 0, 0, 0], ["K", "1d", 0.5, 0, 0], ["K", "2i", 0.1381, 0.0926, 0.6973], ["K", "2i", 0.139, 0.3033, 0.3962], ["K", "2i", 0.1388, 0.6047, 0.9075], ["Co", "2i", 0.4717, 0.3316, 0.6663], ["Mo", "2i", 0.1457, 0.6665, 0.3335], ["Mo", "2i", 0.3645, 0.3411, 0.014], ["Mo", "2i", 0.3643, 0.9862, 0.3262], ["Mo", "2i", 0.3652, 0.6741, 0.6604], ["O", "2i", 0.054, 0.5197, 0.3454], ["O", "2i", 0.0539, 0.6547, 0.175], ["O", "2i", 0.0539, 0.825, 0.48], ["O", "2i", 0.2104, 0.2186, 0.0056], ["O", "2i", 0.2114, 0.7887, 0.7828], ["O", "2i", 0.2106, 0.994, 0.2114], ["O", "2i", 0.3406, 0.1476, 0.5084], ["O", "2i", 0.341, 0.3628, 0.8531], ["O", "2i", 0.342, 0.4919, 0.6391], ["O", "2i", 0.3442, 0.8146, 0.3352], ["O", "2i", 0.3448, 0.5215, 0.1857], ["O", "2i", 0.3448, 0.666, 0.48], ["O", "2i", 0.4402, 0.2606, 0.27], ["O", "2i", 0.441, 0.0096, 0.7386], ["O", "2i", 0.4413, 0.7292, 0.9909]], "relaxed_in": "r²SCAN+U (U = 2.3 eV on Co and 2.7 eV on Mo)", "starting_structure": "a measured one from the Crystallography Open Database"}, "ground_state": {"method": "r²SCAN+U", "program": "dft", "energy_above_hull_meV_per_atom": 0, "magnetic_order": "antiferromagnetic"}, "notes_on_the_results": {"notes": ["In the calculated order, spins are opposed in all of the Co–Co pairs at 5.93 Å and in all at 5.98 Å. The real crystal's pattern can be another.", "It isn't an altermagnet, since an inversion takes one spin's atoms to the other's, which makes the two spins' bands the same at every k-point. None of the orders that were searched is one.", "The remaining notes are on the crystal's structure and ground state.", "The crystal's relaxation began in space group P-3 with 48 atoms in the primitive cell, and didn't keep that symmetry."]}}